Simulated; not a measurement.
{"formula": "Sc6SnGe2Se3", "space_group": "C2/m", "property": "plasma frequency and Fermi velocity", "method": {"name": "r²SCAN", "program": "The DFT code and BoltzTraP2 26.3.1", "known_error": "In our tests on 28 metals, its plasma frequencies missed the measured ones by 13% in the median and were mostly too high, most of all in the magnets Fe and FeSn, at 1.7 and 2.6 times the measured."}, "notes": ["BoltzTraP2 interpolated the bands from 262 irreducible k-points. The sums over the Fermi surface are at 300 K, without spin–orbit coupling. The plasma frequency is Drude's, unscreened. All electrons are taken to have one mean free path λ, which isn't calculated. Correlations that make electrons heavier are left out."], "structure": {"cell": {"a": 17.261, "b": 3.897, "c": 7.957, "beta": 104.07}, "sites": [["Sc", "4i", 0.1719, 0, 0.5752], ["Sc", "4i", 0.1705, 0, 0.0975], ["Sc", "4i", 0.496, 0, 0.7386], ["Sn", "2a", 0, 0, 0], ["Ge", "4i", 0.3334, 0, 0.666], ["Se", "2c", 0, 0, 0.5], ["Se", "4i", 0.3341, 0, 0.1683]], "relaxed_in": "r²SCAN", "starting_structure": "a calculated one from the Alexandria database"}, "values": {"plasma_frequency_eV": 2.26, "rms_fermi_velocity_1e5_m_per_s": 4.62, "resistivity_times_mean_free_path_1e-16_ohm_m2": 48.6, "lowest_plasma_frequency_eV": 2.02, "highest_plasma_frequency_eV": 2.56, "resistivity_times_mean_free_path_along_best_axis_1e-16_ohm_m2": 42.0, "resistivity_times_mean_free_path_along_worst_axis_1e-16_ohm_m2": 55.7}, "ground_state": {"method": "r²SCAN", "program": "dft", "energy_above_hull_meV_per_atom": 45, "magnetic_order": "none"}, "notes_on_the_results": {"notes": ["The plasma frequency is 2.56 eV at 14° from the normal to the bc plane, 2.16 along b and 2.02 at 14° from c, with a root mean square of 2.26. On their own k-mesh, these sums have 0.20 states per eV and atom at the Fermi level.", "The resistivity times λ is 42.0 × 10⁻¹⁶ Ω m² at 8° from [101], 50.1 along b and 55.7 at 20° from c, with a harmonic mean of 48.6."]}, "run_times": {"this_property": ["r²SCAN single point with band energies, 3 runs (12 atoms, 200 k-points): from 13 s (bands at 86 k-points) to 17 s (bands at 320 k-points) on 16 vCPUs (AMD EPYC), summing to 45 s.", "BoltzTraP2, band interpolation and Boltzmann transport, 2 runs (12 atoms, 7 bands): 5 s (262 irreducible k-points) and 6 s (86 irreducible k-points) on 4 vCPUs (AMD EPYC).", "Together these used 13 vCPU-minutes."]}}